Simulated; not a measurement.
{"formula": "Pd2PtAgAu4", "space_group": "P4/mmm", "property": "optical response and colour of a metal", "method": {"name": "r²SCAN", "program": "dft", "known_error": "In our tests on 21 metals, its reflectance near 633 nm missed the measured one by 4 percentage points in the median, but by 19 to 28 in copper, TiN and AuAl₂, and in an earlier test by 38 in VN."}, "notes": ["The spectrum is that of independent particles, without local fields or spin–orbit coupling. The free electrons' damping isn't calculated, but taken as 0.1 eV. The transitions between bands are smeared by 0.1 eV, and their lifetimes, which would smooth peaks and dips, are left out.", "A reflectance is a flat surface's at normal incidence, and the colour is that of its mirror reflection in daylight. They and ε are means over polarisations. The film is free-standing and has that mean ε, and the sunlight is AM1.5G. The sphere is far smaller than the wavelength, and a value for a range is a mean over photon energy.", "r²SCAN puts the filled d bands of Au too high, so any transitions from them begin too low, in a true metal by some tenths of an eV.", "The lowest plasmon is taken as the first energy at which ε₁ rises through zero with an ε₂ under 2, or under 5 if that zero is sharp. The strongest peak of energy loss can lie far higher. Over 8 eV ε₁ often grazes zero, so the plasmon can be many eV wide, and another zero could have counted. Its energy hasn't been tested against measurement."], "values": {"unscreened_plasma_energy_of_free_electrons_eV": 6.3, "least_unscreened_plasma_energy_over_polarisations_eV": 5.9, "polarisation_of_plasmon_and_onset": "none, as they are those of the mean ε", "lowest_plasmon_eV": 22.27, "interband_onset_eV": null, "reflectance_percent": {"450 nm": 50, "550 nm": 56, "633 nm": 63, "650 nm": 64}, "permittivity_at_633_nm": {"ε1": -8.7, "ε2": 15}, "interband_ε2": {"0.5 eV": 39, "0.75 eV": 24, "1 eV": 25, "1.25 eV": 22, "1.5 eV": 19, "2 eV": 14, "3 eV": 12, "5 eV": 5.1}, "plasmonic_quality_−ε1/ε2_at_633_nm": 0.59, "colour_CIELAB": {"L*": 80, "a*": 4, "b*": 7, "C*": 8}, "sunlight_absorbed_by_an_opaque_piece_percent": 34, "daylight_through_a_10_nm_film_percent": 32, "width_of_hyperbolic_range_eV": 0.0, "absorption_of_a_small_sphere_in_water_um2_per_um3": {"400 to 700 nm": 21, "700 to 1350 nm": 5.0}, "mean_interband_ε2_from_800_to_2500_nm": 24}, "structure": {"cell": {"a": 4.041, "c": 8.064}, "sites": [["Pd", "1a", 0, 0, 0], ["Pd", "1d", 0.5, 0.5, 0.5], ["Pt", "1b", 0, 0, 0.5], ["Ag", "1c", 0.5, 0.5, 0], ["Au", "4i", 0, 0.5, 0.2524]], "relaxed_in": "r²SCAN", "starting_structure": "a calculated one from the Alexandria database"}, "ground_state": {"method": "r²SCAN", "program": "dft", "energy_above_hull_meV_per_atom": 30, "magnetic_order": "none"}, "notes_on_the_results": {"notes": ["The free electrons' plasma energy is 6.30 eV (6.5 across c and 5.9 along c). The mean ε₁ first rises through zero at 6.06 eV, but with an ε₂ of 4.4 that is too damped to count as a plasmon. With such a loss a zero counts only if its width is under a fifth of its energy, and this one's width is more than that energy. The lowest zero that is sharp, or has little loss, is the plasmon at 22.27 eV.", "The mean ε₂ of the transitions between bands is already over 1 at 0.3 eV, the lowest energy that is looked at, so no onset is given. A clear window, in which it stays under 1 just above the plasmon, is looked for only where the plasmon lies under 5 eV.", "The absorption of a small sphere of it in water has no strong, clear peak between 0.5 and 5 eV, but rises to 82 μm² per μm³ by 5 eV. The sphere's plasmon needs ε₁ near −3.5 and a small ε₂.", "From 5.59 eV to 6.62 eV, ε₁ is negative for one polarisation and positive for another. But to count as hyperbolic it has to be larger in size than ε₂ in both, and no such range is 0.05 eV wide. Within that stretch it comes nearest at 5.76 eV, where ε is −0.13 + 4.6i across c and 0.10 + 4.6i along c."]}, "run_times": {"this_property": ["r²SCAN single point with independent-particle optics (8 atoms, 486 k-points, 131 bands, k·p interpolation between the k-points): 98 s on 4 vCPUs (AMD EPYC)."]}}